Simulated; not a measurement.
{"formula": "Fe(N2H5)2(SO4)2", "space_group": "P-1", "property": "altermagnetism and spin splitting", "method": {"name": "r²SCAN+U+rVV10 (U = 2.5 eV on Fe)", "program": "dft", "known_error": "Its classing of a given order agreed with a second analysis for all 137 antiferromagnets in our tests, so it is as sure as the calculated order and structure."}, "notes": ["In the calculated order, spins are opposed in all of the Fe–Fe pairs at 5.35 Å and in none at 5.74 Å. The real crystal's pattern can be another.", "The remaining notes are on the crystal's structure and ground state.", "In our tests on oxides, the gap in r²SCAN with a U missed measured ones by 0.5 eV on average, and was about as often too wide as too narrow.", "r²SCAN+U+rVV10 can choose the wrong magnetic order, or give one to a crystal that really has none."], "caution": "The crystal's structure or ground state is in some doubt; see the notes after the results.", "structure": {"cell": {"a": 5.353, "b": 5.735, "c": 7.339, "alpha": 93.1, "beta": 105.19, "gamma": 99.14}, "sites": [["Fe", "1a", 0, 0, 0], ["N", "2i", 0.0661, 0.8288, 0.2617], ["N", "2i", 0.2573, 0.6737, 0.2873], ["H", "2i", 0.1053, 0.274, 0.7304], ["H", "2i", 0.1271, 0.9434, 0.3826], ["H", "2i", 0.2064, 0.5451, 0.1752], ["H", "2i", 0.2751, 0.5969, 0.4144], ["H", "2i", 0.4351, 0.7776, 0.2903], ["S", "2i", 0.3656, 0.7455, 0.7799], ["O", "2i", 0.178, 0.7244, 0.8984], ["O", "2i", 0.3052, 0.5267, 0.6477], ["O", "2i", 0.3411, 0.9534, 0.6708], ["O", "2i", 0.3618, 0.2338, 0.095]], "relaxed_in": "r²SCAN+U+rVV10 (U = 2.5 eV on Fe)", "starting_structure": "a measured one from the Crystallography Open Database"}, "values": {"is_altermagnet": false, "largest_spin_moment_within_a_sphere_μB": 3.49}, "ground_state": {"method": "r²SCAN+U+rVV10", "program": "dft", "energy_above_hull_meV_per_atom": 88, "magnetic_order": "antiferromagnetic"}, "notes_on_the_results": {"notes": ["It isn't an altermagnet, since a translation takes one spin's atoms to the other's, which makes the two spins' bands the same at every k-point. None of the orders that were searched is one.", "The remaining notes are on the crystal's structure and ground state.", "One compound that might be among its lowest competing phases, Fe₇S₈ (from the Materials Project, space group P3_121, with 45 atoms in its primitive cell), went uncalculated, so the energy above the hull may be too low."]}}